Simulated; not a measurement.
{"formula": "Ga3AlAs4", "space_group": "P-43m", "property": "a dopant's or impurity's charge states, levels and formation energy", "of": {"defect": "Br on As's site"}, "series": ["Guests on As's site in Ga3AlAs4 (P-43m)", "Br on As's site in different crystals"], "results": {"r²SCAN": {"method": {"name": "r²SCAN supercell at one k-point, searched from several starting structures in PBEsol, corrected for its size, and set against HSE06's band edges, with the energies of the states that are stable or nearly so from a larger supercell of 96 atoms at four k-points", "program": "VASP 6.6.1 for the supercells and the alignment of the band edges, and our DFT code for the host's permittivities, gap in HSE06 and competing phases, with our own scripts for the search, the relaxations and the size correction", "known_error": "As it's run here, against 16 measured levels of s and p elements on a site (12 in Si or Ge), this method was 0.09 eV off on average, or 7% of the gap (34% at worst), where guessing mid-gap is 31% off. That passed our mark. It gave no value for 2 more. The tests of the method as it's run here weren't blind: the calculation, and our rules for which values count, were refined after results on those cases had been seen, though nothing was fitted to them. Formation energies were checked only for 8 interstitial 3d metals in Si, and were 0.43 eV (16%) from measured ones on average, and mostly too low.", "formation_energies": "They are VASP's, all lowered by 0.03 eV, which is our DFT code's difference from it on single points at a charge of +2, each with its own elements. That is because VASP's PAW files here are lighter."}, "values": {"host_band_gap_in_HSE06_eV": 1.67, "stable_charges": [2, 0], "further_charges_may_be_stable": true, "transition_levels": [{"charges": "+2/0", "below_conduction_band_eV": 0.28}], "formation_energy_with_fermi_level_at_valence_band_top_eV": {"+2": 0.29, "0": 3.08}, "formation_energy_with_fermi_level_in_mid_gap_eV": 1.97, "growth_for_these_energies": {"favours_the_defect": "most", "chemical_potentials_from_elements_at_0_K_eV": {"Br": -1.56, "As": -0.9}, "in_equilibrium_with": ["elemental Ga", "solid GaAs from the Materials Project", "solid AlAs from the Materials Project", "solid AlBr₃ from the Materials Project"]}}, "bader_charges": {"method": "Bader's partition of r²SCAN's density in our DFT code, on VASP's structures and spins, in units of e. They are usually much smaller than formal charges.", "by_the_cell's_charge": {"+2": {"guest": -0.68, "atom_that_it_replaces": -1.1, "nearest_neighbours": [{"element": "Ga", "count": 3, "mean_charge": 0.81, "in_the_perfect_crystal": 0.77}, {"element": "Al", "count": 1, "mean_charge": 2.11, "in_the_perfect_crystal": 2.1}]}, "0": {"guest": -0.72, "atom_that_it_replaces": -1.1, "nearest_neighbours": [{"element": "Ga", "count": 2, "mean_charge": 0.78, "in_the_perfect_crystal": 0.77}, {"element": "Al", "count": 1, "mean_charge": 2.12, "in_the_perfect_crystal": 2.1}]}}}, "second_code": {"method": "Our DFT code repeated the stable states in r²SCAN as single points on VASP's structures and spins, with its own PAW files and its own energies of the elements. It then searched each for a lower electronic state, with the spin free and the atoms held. The structures, the band edges, any change in a larger supercell and any hydrogen-like estimate are taken from the first calculation, so those aren't checked.", "levels_above_valence_band": {"(+2/0)": {"dft_eV": 1.4, "difference_as_percent_of_the_gap": 0.7}}, "formation_energy_from_the_elements_in_mid_gap": {"VASP_eV": 1.34, "dft_eV": 1.31, "difference_as_percent": -1.9}, "search_by_charge": {"+2": "It found no state more than 0.05 eV lower.", "0": "It found no state more than 0.05 eV lower."}}}, "HSE06": {"method": {"name": "HSE06 supercell at one k-point, with the atoms relaxed from where r²SCAN left them after a search in PBEsol, and corrected for its size, with r²SCAN's changes of energy in a larger supercell of 96 atoms at four k-points", "program": "Our DFT code, after the semilocal runs in VASP 6.6.1, with our own scripts for the search, the relaxations and the size correction", "known_error": "As it's run here, against 18 measured levels of s and p elements on a site (13 in Si or Ge), this method was 0.08 eV off on average, or 9% of the gap (36% at worst), and mostly too high, where guessing mid-gap is 32% off. That passed our mark. The tests of the method as it's run here weren't blind: the calculation, and our rules for which values count, were refined after results on those cases had been seen, though nothing was fitted to them."}, "values": {"host_band_gap_eV": 1.67, "stable_charges": [2, 0], "further_charges_may_be_stable": true, "transition_levels": [{"charges": "+2/0", "above_valence_band_eV": 1.45, "below_conduction_band_eV": 0.22}]}}, "DD-RSH-CAM": {"method": {"name": "DD-RSH-CAM supercell at one k-point, with the atoms relaxed from where r²SCAN left them after a search in PBEsol, and corrected for its size, with r²SCAN's changes of energy in a larger supercell of 96 atoms at four k-points", "program": "Our DFT code, after the semilocal runs in VASP 6.6.1, with our own scripts for the search, the relaxations and the size correction", "known_error": "As it's run here, against 16 measured levels of s and p elements on a site (13 in Si or Ge), this method was 0.10 eV off on average, or 10% of the gap (42% at worst), and mostly too high, where guessing mid-gap is 31% off. That passed our mark. It gave no value for 2 more. The tests of the method as it's run here weren't blind: the calculation, and our rules for which values count, were refined after results on those cases had been seen, though nothing was fitted to them."}, "values": {"host_band_gap_eV": 1.89, "stable_charges": [2, 0], "further_charges_may_be_stable": true, "transition_levels": [{"charges": "+2/0", "above_valence_band_eV": 1.48, "below_conduction_band_eV": 0.41}]}}}, "formation_energy_from_the_elements_in_mid_gap": {"about": "The guest comes from its element at 0 K, and any atom that it replaces returns to its own, so no compound limits their chemical potentials. The Fermi level is in the middle of HSE06's gap, and each method has its own lowest charge there. The elements have r²SCAN's structures and magnetic orders in each method, but for weak moments and moves worth under 0.05 eV, and any change that r²SCAN found in a larger supercell is added in each. Unless it's noted otherwise, the r²SCAN and rev-vdW-DF2 values are VASP's, shifted by our DFT code's difference from it on single points in r²SCAN. The HSE06 value comes from the same code and supercells as its levels, with no dispersion forces. The rev-vdW-DF2 value comes from single points in VASP on r²SCAN's structures and spins, at each charge within 0.5 eV of the lowest in r²SCAN. HSE06's and rev-vdW-DF2's formation energies haven't been checked against measurements.", "r²SCAN": {"program": "VASP, shifted towards our DFT code", "charge": 2, "energy_eV": 1.31}, "HSE06": {"program": "our DFT code", "charge": 2, "energy_eV": 1.25, "by_charge_with_fermi_level_at_valence_band_top_eV": {"+2": -0.43, "0": 2.48}}, "rev-vdW-DF2": {"program": "VASP, shifted towards our DFT code", "charge": 2, "energy_eV": 1.25}, "agreement": {"on_the_sign": "they agree", "spread_eV": 0.06, "spread_as_percent_of_the_mean_size": 5}}, "explaining_quantities": {"about": "These are for the first supercell, and the charges that came out stable, except those whose energy is only an estimate. Each functional relaxes from the last one's structure, and stops once it's predicted to gain under 8 meV more (16 in r²SCAN, after its first step), so distances may be a few hundredths of an Å off its own minimum, or still the last one's. One k-point can split bonds that should be equal, by as much as 6% for a soft centre in a narrow gap, and so a splitting of that size doesn't show a real distortion. A guest's move off its site may be false too. Orbitals are Kohn–Sham ones at the supercell's one k-point, which misses the band edges, and count from that functional's own valence-band top with no correction for the cell's charge, so they aren't transition levels. The nearest atoms needn't all be bonded.", "host_band_edges_on_r²SCAN's_structure_with_the_mean_potentials_aligned": {"r²SCAN": {"valence_band_top_eV": 0.0, "conduction_band_bottom_eV": 1.28}, "HSE06": {"valence_band_top_eV": -0.18, "conduction_band_bottom_eV": 1.49}}, "host_static_permittivity_in_r²SCAN_principal_values": [12.6, 12.6, 12.6], "r²SCAN": {"moments_and_shares": "within VASP's atomic spheres", "nearest_atoms_of_the_replaced_atom_Å": {"Al": [2.45], "Ga": [2.46, 2.46, 2.46]}, "by_charge": {"+2": {"nearest_atoms_Å": {"Al": [2.59], "Ga": [2.82, 2.82, 2.85]}, "guest_off_its_site_Å": 0.05, "largest_move_of_a_host_atom_Å": 0.36, "the_cell's_moment_μB": 0, "highest_filled_orbital": {"eV": -0.78, "percent_on_the_guest": 0}, "lowest_empty_orbital": {"eV": 1.6, "percent_on_the_guest": 5}}, "0": {"nearest_atoms_Å": {"Al": [2.51], "Ga": [2.78, 2.81], "As": [3.93]}, "guest_off_its_site_Å": 0.08, "largest_move_of_a_host_atom_Å": 1.41, "the_cell's_moment_μB": 0, "highest_filled_orbital": {"eV": 0.94, "percent_on_the_guest": 1}, "lowest_empty_orbital": {"eV": 1.88, "percent_on_the_guest": 5}}}}, "HSE06": {"moments_and_shares": "Hirshfeld's and Voronoi's, in our DFT code", "nearest_atoms_of_the_replaced_atom_Å": {"Al": [2.45], "Ga": [2.46, 2.46, 2.46]}, "by_charge": {"+2": {"nearest_atoms_Å": {"Al": [2.58], "Ga": [2.82, 2.82, 2.85]}, "guest_off_its_site_Å": 0.04, "largest_move_of_a_host_atom_Å": 0.36, "the_cell's_moment_μB": 0, "highest_filled_orbital": {"eV": -0.82, "percent_on_the_guest": 0}, "lowest_empty_orbital": {"eV": 1.95, "percent_on_the_guest": 5}}, "0": {"nearest_atoms_Å": {"Al": [2.5], "Ga": [2.79, 2.81, 3.93]}, "guest_off_its_site_Å": 0.08, "largest_move_of_a_host_atom_Å": 1.4, "the_cell's_moment_μB": 0, "highest_filled_orbital": {"eV": 1.03, "percent_on_the_guest": 1}, "lowest_empty_orbital": {"eV": 2.26, "percent_on_the_guest": 4}}}}, "DD-RSH-CAM": {"moments_and_shares": "Hirshfeld's and Voronoi's, in our DFT code", "nearest_atoms_of_the_replaced_atom_Å": {"Al": [2.45], "Ga": [2.46, 2.46, 2.46]}, "by_charge": {"+2": {"nearest_atoms_Å": {"Al": [2.57], "Ga": [2.8, 2.81, 2.83]}, "guest_off_its_site_Å": 0.04, "largest_move_of_a_host_atom_Å": 0.35, "the_cell's_moment_μB": 0, "highest_filled_orbital": {"eV": -0.81, "percent_on_the_guest": 0}, "lowest_empty_orbital": {"eV": 1.99, "percent_on_the_guest": 4}}, "0": {"nearest_atoms_Å": {"Al": [2.5], "Ga": [2.78, 2.8, 3.89]}, "guest_off_its_site_Å": 0.06, "largest_move_of_a_host_atom_Å": 1.38, "the_cell's_moment_μB": 0, "highest_filled_orbital": {"eV": 1.05, "percent_on_the_guest": 1}, "lowest_empty_orbital": {"eV": 2.31, "percent_on_the_guest": 3}}}}}, "structure": {"host": {"relaxed_in": "r²SCAN", "relaxed_by": "our DFT code", "cell": {"a": 5.671}, "sites": [["Ga", "3c", 0, 0.5, 0.5], ["Al", "1a", 0, 0, 0], ["As", "4e", 0.2498, 0.2498, 0.2498]], "starting_structure": "an ordered model of a disordered alloy, made by putting other elements into a structure from the Materials Project or the Crystallography Open Database and relaxing it with the learned potential PET-OMat"}, "defect_in_r²SCAN": {"supercell_vectors_Å": [[-5.671, -5.671, 5.671], [-5.671, 5.671, 5.671], [-5.671, 0.0, -11.342]], "the_16_nearest_atoms_from_the_guest_by_charge_Å": {"+2": [["Al", -1.5, -1.49, -1.49], ["Ga", 1.64, 1.64, -1.6], ["Ga", -1.61, 1.64, 1.64], ["Ga", 1.66, -1.61, 1.65], ["As", 0.04, -2.82, -2.81], ["As", -2.82, 0.04, -2.81], ["As", -2.82, -2.82, 0.05], ["As", -0.01, 2.88, -2.83], ["As", -2.84, 2.88, -0.01], ["As", -2.84, -0.01, 2.89], ["As", 2.89, -0.01, -2.83], ["As", 0.01, -2.84, 2.89], ["As", 0.06, 2.87, 2.89], ["As", 2.91, -2.85, 0.0], ["As", 2.89, 2.87, 0.06], ["As", 2.89, 0.05, 2.89]], "0": [["Al", -1.45, -1.43, -1.46], ["Ga", 1.64, -1.57, 1.61], ["Ga", -1.57, 1.69, 1.6], ["As", -2.77, -2.79, 0.04], ["Ga", 2.31, 2.32, -2.2], ["As", 0.05, -2.76, -2.83], ["As", -2.79, 0.07, -2.84], ["As", -2.81, 0.04, 2.84], ["As", 0.02, -2.82, 2.86], ["As", 2.92, -2.79, -0.03], ["As", -2.81, 2.93, -0.06], ["As", -0.01, 2.89, -2.86], ["As", 0.09, 2.91, 2.85], ["As", 2.89, 2.87, 0.15], ["As", 2.91, 0.0, -2.86], ["As", 2.91, 0.07, 2.87]]}}}, "notes": {"on all the methods": ["Charges from +2 to 0 were calculated, in a supercell of 48 atoms whose images lie 9.8 Å apart. There, at one mean-value k-point, away from Γ, VASP relaxed 33 defect structures with PBEsol, and then, with r²SCAN, the best at each charge that the defect held. A relaxation stops, often at its first step in the second functional, once it is predicted to gain under 4 meV more in the first or 8 meV in the second (16 after its first step), and that gain is counted. One that runs out of steps may have up to 50 meV left. The size correction (after Kumagai and Oba) uses a static permittivity of 12.6. Of the structures in PBEsol, 20 began from random distortions, at charges of +2, +1 and 0. Where PBEsol left other forms near the best there, the lowest few were relaxed in r²SCAN too. Last, one in PBEsol began from the best structure of a nearby charge. That stage found no clearly lower state that is counted. Since the first supercell's size can decide between close structures, one more of them, at a charge of 0, was relaxed in r²SCAN in a larger one too. No clearly lower state came of that.", "No run was made at a negative charge, since the search stops where PBEsol shows no level of the defect's own for more electrons, so such a state isn't ruled out.", "Only the nearest neighbours are listed, so longer bonds may be left out.", "Every value leaves out spin–orbit coupling, which in r²SCAN narrows the host's gap by 0.10 eV (8%).", "The host was relaxed with its symmetry kept. On a coarser k-mesh that both codes took, VASP's gap with the supercell's PAW files differs from our DFT code's in HSE06 by −0.017 eV (−1.0%), and in DD-RSH-CAM by −0.084 eV (−4.5%). The conduction-band bottom is set by our DFT code's gap, so depths below it from VASP's cells would change by as much against VASP's own.", "DD-RSH-CAM's share of exact exchange comes from the electronic permittivity in r²SCAN, and wasn't made self-consistent. Fitted to the screening in the random-phase approximation on r²SCAN's bands, its inverse range is 1.20 Å⁻¹.", "The search can still miss a lower structure. In 91 settled defects of a random sample, twelve further random starting structures at each charge that they held lowered the least energy at some Fermi level by over 0.1 eV in 11, in r²SCAN's first supercell. The median of those falls was 0.4 eV (17% of the gap), and the largest 1.9 eV. Counting unstable charges too, 27 of 424 states fell by over 0.1 eV. This record's values include no such further random structures.", "To scale any error here, 0.1 eV is 6% of this crystal's gap in HSE06. The tests and other runs of ours that the methods' notes cite mostly used earlier builds of the programs."], "on r²SCAN": ["Aligned by the mean electrostatic potential, HSE06's valence-band top lies 0.18 eV below r²SCAN's, and its conduction-band bottom 0.21 eV above r²SCAN's, whose gap is 1.28 eV with the supercell's settings. Unless it is said below, a deep level stays put while those edges move, so its depth changes by that edge's shift.", "With r²SCAN, VASP also relaxed the states that are stable or nearly so in a larger supercell, of 96 atoms whose images lie 13.9 Å apart, and corrected them likewise. That changed their energies by −0.07 eV at +2, −0.07 eV at +1, −0.08 eV at +1 with the electron trapped and −0.05 eV at 0. In that cell they and the perfect crystal were last relaxed with four k-points in place of one, which by itself changed their energies by up to 0.08 eV, except that a state with a trapped or a widely spread carrier kept one, and takes that change from a state without it. The results include those changes, while the structures and the relaxation that follows a capture are the first cell's. Any other charge takes the change of the nearest one that was repeated without a trapped carrier. Counting from the valence-band top, the first cell alone gave (+2/0) at 1.38 eV.", "The level (+2/0) takes more than one electron at once, but there the charge +1 lies 0.07 eV higher with its electron self-trapped (and its self-interaction taken out), so near that a negative U isn't shown.", "At a charge of +2, it has 1 Al at 2.59 Å and 3 Ga at 2.82 to 2.85 Å, where As had 1 Al at 2.45 Å and 3 Ga at 2.46 Å. At a charge of 0, it has 1 Al at 2.51 Å and 2 Ga at 2.79 Å, where As had 1 Al at 2.45 Å and 3 Ga at 2.46 Å (of which 1 Ga is now 3.94 Å away), and one Ga atom has moved 1.4 Å away from the defect's site.", "These energies put the crystal 3 meV per atom above its competing phases of other formulas, which is within the functional's error, so it is taken as level with them, which narrows the chemical potentials' range or fixes them.", "The following capture's numbers are only for information, and aren't settled, since one of its two states is never stable. At a charge of +1 the defect can capture a hole from the valence-band top, which frees 1.46 eV. The atoms then move, by 4.9 amu^½ Å in mass-weighted distance, and give 0.48 eV to phonons, so the emission peaks at 0.98 eV. Of that relaxation, 0.05 eV is the correction for the cell's size, mostly for the ions' polarisation beyond it. The motion and its forces are only those within the cell. By the forces that set off that motion, the phonons' mean energy is 18 meV, and so the Huang–Rhys factor is 27. That makes the band 0.22 eV wide at half its height in the cold, and 0.38 eV at 300 K. The two states' parabolas cross 0.51 eV up, which is the classical barrier to capture without light. Any error in HSE06's gap passes into these energies. This capture is at the level (+2/+1), 1.46 eV above the valence-band top and 0.21 eV below the conduction-band bottom. That isn't among the levels above, since the state at a charge of +1 misses being stable by 0.07 eV where it comes nearest. In that state the electron traps itself. 40% of its orbital is on one Ga, with 10% on one Br and 14% in all on two As nearby. The Ga's 3 bonds to As, of 2.41 Å, lengthen by 0.05 Å, and its bond to Br, of 2.82 Å, lengthens by 0.18 Å.", "With the Fermi level at the valence-band top, the formation energy is 1.76 eV at a charge of +1. By these runs that charge is never stable.", "Br₂ is taken as no richer than at 1000 K and 1 bar, and all else is at 0 K.", "The chemical potentials rest on energies at 0 K in r²SCAN, by our DFT code, of the elements, the host and any competing phases, each relaxed within its symmetry and searched for lower magnetic states in small cells. Those phases were picked from lists of known and predicted crystals by earlier calculations and learned potentials' estimates, so one may have been missed. Unmeasured cells that seem to be only the host with a little of the guest weren't counted.", "The potentials depend on a compound that is made of molecules, and is counted as a solid at 0 K. If it's a gas in a real growth, the defect's cost could differ by an eV or more."], "on HSE06": ["Our DFT code then relaxed the perfect cell and four of the defect's structures in HSE06, on the same lattice. The perfect cell's atoms hardly moved. The valence-band top and the gap of 1.67 eV are HSE06's by our DFT code for the crystal's own cell, whose atoms were relaxed likewise, but on a k-mesh and with its symmetry kept. That hardly changed the gap.", "At each structure's end our DFT code searched for a lower electronic state, with the net spin free. The atoms were held in that search, so it can miss a state that is lower only once they have moved. For the states that count it found none more than 0.03 eV lower.", "With r²SCAN, VASP also relaxed the states that are stable or nearly so in a larger supercell, of 96 atoms whose images lie 13.9 Å apart, and corrected them likewise. That changed their energies by −0.07 eV at +2, −0.08 eV at +1 and −0.05 eV at 0. In that cell they and the perfect crystal were last relaxed with four k-points in place of one, which by itself changed their energies by up to 0.08 eV, except that a state with a trapped or a widely spread carrier kept one, and takes that change from a state without it. HSE06 wasn't run in that cell, and its energies at those charges are given the same changes. Any other charge takes the change of the nearest one that was repeated without a trapped carrier. Where its own electron is spread and not trapped, that state takes the change of the one without it.", "As the Fermi level rises through the gap, the defect's charge goes from +2 to 0. (+2/0) lies 1.45 eV above the valence-band top and 0.22 eV below the conduction-band bottom. It takes more than one electron at once, but there the charge +1 lies 0.06 eV higher, so near that a negative U isn't shown. No negative state was found to be stable in the gap.", "At a charge of +2, it has 1 Al at 2.58 Å and 3 Ga at 2.82 to 2.85 Å, where As had 1 Al at 2.45 Å and 3 Ga at 2.46 Å. At a charge of 0, it has 1 Al at 2.50 Å and 2 Ga at 2.80 Å, where As had 1 Al at 2.45 Å and 3 Ga at 2.46 Å (of which 1 Ga is now 3.93 Å away), and one Ga atom has moved 1.4 Å away from the defect's site.", "The defect's own relaxation in HSE06 gained 0.00 eV at +2, 0.01 eV at +1 and 0.00 eV at 0.", "The following capture's numbers are only for information, and aren't settled, since one of its two states isn't counted as stable. The atoms then move, by 10.0 amu^½ Å in mass-weighted distance, and give 0.30 eV to phonons, so the emission peaks at 1.08 eV. By the forces that set off that motion, the phonons' mean energy is 23 meV, and so the Huang–Rhys factor is 13. That makes the band 0.20 eV wide at half its height in the cold, and 0.30 eV at 300 K. The two states' parabolas cross 0.97 eV up, which is the classical barrier to capture without light. Any error in HSE06's gap passes into these energies. That isn't among the levels above, since the state at a charge of +1 misses being stable by 0.06 eV where it comes nearest. In that state, with one unpaired electron and 34% of the atoms' spin on one Ga, it has 1 Al at 2.50 Å and 3 Ga at 2.74 to 3.02 Å, where As had 1 Al at 2.45 Å and 3 Ga at 2.46 Å, and lies 0.5 Å off the site."], "on DD-RSH-CAM": ["Our DFT code then relaxed the perfect cell and four of the defect's structures in DD-RSH-CAM, on the same lattice. The perfect cell's atoms moved by up to 0.01 Å, which gained 0.01 eV, and the defect's structures were given the same moves beforehand. The valence-band top and the gap of 1.89 eV are DD-RSH-CAM's by our DFT code for the crystal's own cell, whose atoms were relaxed likewise, but on a k-mesh and with its symmetry kept. That widened the gap by 0.01 eV. DD-RSH-CAM's share of exact exchange falls from 100% at short range to 9% at long range, which is the inverse of the crystal's electronic permittivity, and is half way between at 0.4 Å.", "At each structure's end our DFT code searched for a lower electronic state, with the net spin free. The atoms were held in that search, so it can miss a state that is lower only once they have moved. For the states that count it found none more than 0.03 eV lower.", "With r²SCAN, VASP also relaxed the states that are stable or nearly so in a larger supercell, of 96 atoms whose images lie 13.9 Å apart, and corrected them likewise. That changed their energies by −0.07 eV at +2, −0.08 eV at +1 and −0.05 eV at 0. In that cell they and the perfect crystal were last relaxed with four k-points in place of one, which by itself changed their energies by up to 0.08 eV, except that a state with a trapped or a widely spread carrier kept one, and takes that change from a state without it. DD-RSH-CAM wasn't run in that cell, and its energies at those charges are given the same changes. Any other charge takes the change of the nearest one that was repeated without a trapped carrier. Where its own electron is spread and not trapped, that state takes the change of the one without it.", "As the Fermi level rises through the gap, the defect's charge goes from +2 to 0. (+2/0) lies 1.48 eV above the valence-band top and 0.41 eV below the conduction-band bottom. It takes more than one electron at once, but there the charge +1 lies 0.06 eV higher, so near that a negative U isn't shown. No negative state was found to be stable in the gap.", "That puts (+2/0) 0.28 eV below HSE06's conduction-band bottom.", "At a charge of +2, it has 1 Al at 2.57 Å and 3 Ga at 2.80 to 2.83 Å, where As had 1 Al at 2.45 Å and 3 Ga at 2.46 Å. At a charge of 0, it has 1 Al at 2.50 Å and 2 Ga at 2.79 Å, where As had 1 Al at 2.45 Å and 3 Ga at 2.46 Å (of which 1 Ga is now 3.89 Å away), and one Ga atom has moved 1.4 Å away from the defect's site.", "The defect's own relaxation in DD-RSH-CAM gained 0.01 eV at +2, 0.02 eV at +1 and 0.01 eV at 0.", "The following capture's numbers are only for information, and aren't settled, since one of its two states isn't counted as stable. At a charge of 0 the defect can capture a hole from the valence-band top, which frees 1.42 eV. The atoms then move, by 8.7 amu^½ Å in mass-weighted distance, and give 0.37 eV to phonons, so the emission peaks at 1.05 eV. By the forces that set off that motion, the phonons' mean energy is 19 meV, and so the Huang–Rhys factor is 19. That makes the band 0.20 eV wide at half its height in the cold, and 0.33 eV at 300 K. The two states' parabolas cross 0.74 eV up, which is the classical barrier to capture without light. Any error in DD-RSH-CAM's gap passes into these energies. The two charges' structures weren't found in matching places and orientations, and copies that are alike in the crystal can differ in energy in this supercell at its one k-point. So the final state was relaxed again from its copy nearest the initial structure, and ended 0.09 eV lower. The forces lead towards that copy, so the relaxation and distance above are to it. This capture is at the level (+1/0), 1.42 eV above the valence-band top and 0.47 eV below the conduction-band bottom. That isn't among the levels above, since the state at a charge of +1 misses being stable by 0.06 eV where it comes nearest. In that state, with one unpaired electron and 30% of the atoms' spin on one Ga, it has 1 Al at 2.49 Å and 3 Ga at 2.74 to 2.99 Å, where As had 1 Al at 2.45 Å and 3 Ga at 2.46 Å, and lies 0.4 Å off the site.", "These further numbers aren't settled. Another state at a charge of +1 isn't counted, since a carrier has a wide orbital, which in so small a cell gains too much by exchange with itself. If it is counted, then by DD-RSH-CAM's own states, at +2, +1 and 0, (+2/+1) lies 0.43 eV below the conduction-band bottom, and (+1/0) lies 0.39 eV below the conduction-band bottom. The energy of so spread an electron depends on the cell. At its one k-point, the perfect crystal's lowest empty level lies 0.42 eV above the conduction-band bottom, and the electron gains up to 0.17 eV by exchange with itself."]}, "run_times": ["HSE06 single point, with a search for lower states, in our DFT code, 2 runs (48 atoms): 113 to 222 s each on 8 vCPUs (AMD EPYC, Intel Xeon).", "HSE06 relaxation, with a search for lower states, in our DFT code, 6 runs (48 atoms): 70 to 469 s each on 8 vCPUs (AMD EPYC, Intel Xeon).", "HSE06 band edges of the host in our DFT code (8 atoms): 5 s on 16 vCPUs (AMD EPYC).", "HSE06 relaxation of the host's own cell in our DFT code (8 atoms): 14 s on 8 vCPUs (AMD EPYC).", "HSE06 band edges of the host in our DFT code (8 atoms): 12 s on 8 vCPUs (AMD EPYC).", "DD-RSH-CAM single point, with a search for lower states, in our DFT code, 2 runs (48 atoms): 141 to 257 s each on 8 vCPUs (AMD EPYC, Intel Xeon).", "DD-RSH-CAM relaxation, with a search for lower states, in our DFT code, 6 runs (48 atoms): 105 to 856 s each on 8 vCPUs (AMD EPYC, Intel Xeon).", "DD-RSH-CAM band edges of the host in our DFT code (8 atoms): 8 s on 16 vCPUs (AMD EPYC).", "DD-RSH-CAM relaxation of the host's own cell in our DFT code (8 atoms): 29 s on 8 vCPUs (Intel Xeon).", "DD-RSH-CAM band edges of the host in our DFT code (8 atoms): 76 s on 8 vCPUs (Intel Xeon).", "HSE06 single point of a reference in our DFT code, 2 runs (2 to 4 atoms): 9 to 28 s each on 8 vCPUs (AMD EPYC).", "r²SCAN single point, with a search for lower states, in our DFT code, 3 runs (48 atoms): 27 to 68 s each on 8 vCPUs (AMD EPYC, Intel Xeon).", "r²SCAN single point of a reference in our DFT code, 2 runs (2 to 4 atoms): 5 s each on 8 vCPUs (AMD EPYC, Intel Xeon)."]}